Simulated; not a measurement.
{"series": "Si–Si + H₂ → Si–H + H–Si, at the vacancy that O99 leaves in a stack of HfO₂/SiO₂ on Si(001), and in stacks of the same bonding, by the channel's share of Ge", "what_changes": "the channel's share of Ge", "about": "These values are gathered from the members' own records, and the series may have further members that aren't given here. A pair of members is compared in the methods that have both. The methods disagree on it if two put it in opposite orders, each by more than any stated margin, and it's otherwise too close to tell if one is within that margin. Signs are counted likewise. A percentage is null where the mean size is within the margin. Agreement between methods doesn't show that they're right.", "quantities": [{"quantity": "the barrier from the start, in eV", "methods_and_checks": ["Plane-wave PAW DFT, with waves that fade out about a cutoff of 510 eV and end at 561, the one k-point (¼, ¼, ¼) and 0.01 eV of Gaussian smearing. A learned potential proposed each route, and r²SCAN and HSE06 each relaxed its ends and its elastic band, unless a member's note says otherwise. The other hybrids are single points on HSE06's path, and the other functionals on r²SCAN's. Each member has its own lowest route, so the partner atoms can differ, as well as what the series changes. A route has a start and an end. Each is this route's own local minimum, with the reactants or the products side by side, and their lowest form can lie well under it. A site alone was relaxed once from the clean stack's structure, with no search for lower forms. Against 10 measured activation energies of H₂'s reaction with dangling bonds and of the H's loss, with zero-point terms, HSE06 was 0.35 eV off on average (16% of their size). That missed our marks, but beat predicting no change between like cases. The others' mean misses were: HISS 0.36 eV (17%), r²SCAN 0.39 eV (18%). At the Si and Ge of a channel, its barriers counted from H₂ in the gas were on average 0.33 eV too low (21%), and its energies to free an H atom 0.48 eV too high (18%). Some of the measured barriers count from H₂ dissolved in the oxide, which could move that first error by 0.1 eV (6%) either way. Those are all in Si, SiGe, SiC or SiO₂, and no other material's, passivant's or step's energy was checked."], "members": [{"member": "0%: a vacancy of O, with Si", "HSE06": 2.39, "HISS": 2.54, "r²SCAN": 2.35, "r²SCAN+rVV10": 2.36, "RPBE": 2.4}, {"member": "25%: a vacancy of O, with Si₀.₇₅Ge₀.₂₅", "HSE06": 2.41, "HISS": 2.55, "r²SCAN": 2.37, "r²SCAN+rVV10": 2.37, "RPBE": 2.43}, {"member": "50%: a vacancy of O, with Si₀.₅Ge₀.₅", "HSE06": 2.42, "HISS": 2.56, "r²SCAN": 2.37, "r²SCAN+rVV10": 2.37, "RPBE": 2.43}], "agreement": {"margin": 0.05, "all methods": {"on_each_member's_sign": {"agree": 3, "disagree": 0}, "on_each_pair's_order": {"agree": 0, "disagree": 0, "too_close_to_tell": 3}}, "HISS against HSE06": {"on_each_member's_sign": {"agree": 3, "disagree": 0}, "on_each_pair's_order": {"agree": 0, "disagree": 0, "too_close_to_tell": 3}, "mean_difference": 0.143, "mean_absolute_difference_as_percent_of_the_mean_size": 6.0, "mean_absolute_difference_in_changes_between_members_as_percent_of_their_mean_size": null}, "r²SCAN against HSE06": {"on_each_member's_sign": {"agree": 3, "disagree": 0}, "on_each_pair's_order": {"agree": 0, "disagree": 0, "too_close_to_tell": 3}, "mean_difference": -0.0433, "mean_absolute_difference_as_percent_of_the_mean_size": 1.8, "mean_absolute_difference_in_changes_between_members_as_percent_of_their_mean_size": null}, "r²SCAN+rVV10 against HSE06": {"on_each_member's_sign": {"agree": 3, "disagree": 0}, "on_each_pair's_order": {"agree": 0, "disagree": 0, "too_close_to_tell": 3}, "mean_difference": -0.04, "mean_absolute_difference_as_percent_of_the_mean_size": 1.7, "mean_absolute_difference_in_changes_between_members_as_percent_of_their_mean_size": null}, "RPBE against HSE06": {"on_each_member's_sign": {"agree": 3, "disagree": 0}, "on_each_pair's_order": {"agree": 0, "disagree": 0, "too_close_to_tell": 3}, "mean_difference": 0.0133, "mean_absolute_difference_as_percent_of_the_mean_size": 0.6, "mean_absolute_difference_in_changes_between_members_as_percent_of_their_mean_size": null}}}, {"quantity": "the reverse barrier, in eV", "methods_and_checks": ["Plane-wave PAW DFT, with waves that fade out about a cutoff of 510 eV and end at 561, the one k-point (¼, ¼, ¼) and 0.01 eV of Gaussian smearing. A learned potential proposed each route, and r²SCAN and HSE06 each relaxed its ends and its elastic band, unless a member's note says otherwise. The other hybrids are single points on HSE06's path, and the other functionals on r²SCAN's. Each member has its own lowest route, so the partner atoms can differ, as well as what the series changes. A route has a start and an end. Each is this route's own local minimum, with the reactants or the products side by side, and their lowest form can lie well under it. A site alone was relaxed once from the clean stack's structure, with no search for lower forms. Against 10 measured activation energies of H₂'s reaction with dangling bonds and of the H's loss, with zero-point terms, HSE06 was 0.35 eV off on average (16% of their size). That missed our marks, but beat predicting no change between like cases. The others' mean misses were: HISS 0.36 eV (17%), r²SCAN 0.39 eV (18%). At the Si and Ge of a channel, its barriers counted from H₂ in the gas were on average 0.33 eV too low (21%), and its energies to free an H atom 0.48 eV too high (18%). Some of the measured barriers count from H₂ dissolved in the oxide, which could move that first error by 0.1 eV (6%) either way. Those are all in Si, SiGe, SiC or SiO₂, and no other material's, passivant's or step's energy was checked."], "members": [{"member": "0%: a vacancy of O, with Si", "HSE06": 1.56, "HISS": 1.76, "r²SCAN": 1.47, "r²SCAN+rVV10": 1.46, "RPBE": 1.37}, {"member": "25%: a vacancy of O, with Si₀.₇₅Ge₀.₂₅", "HSE06": 1.66, "HISS": 1.86, "r²SCAN": 1.56, "r²SCAN+rVV10": 1.55, "RPBE": 1.47}, {"member": "50%: a vacancy of O, with Si₀.₅Ge₀.₅", "HSE06": 1.59, "HISS": 1.79, "r²SCAN": 1.5, "r²SCAN+rVV10": 1.48, "RPBE": 1.39}], "agreement": {"margin": 0.05, "all methods": {"on_each_member's_sign": {"agree": 3, "disagree": 0}, "on_each_pair's_order": {"agree": 2, "disagree": 0, "too_close_to_tell": 1}}, "HISS against HSE06": {"on_each_member's_sign": {"agree": 3, "disagree": 0}, "on_each_pair's_order": {"agree": 2, "disagree": 0, "too_close_to_tell": 1}, "mean_difference": 0.2, "mean_absolute_difference_as_percent_of_the_mean_size": 12.5, "mean_absolute_difference_in_changes_between_members_as_percent_of_their_mean_size": 0.0}, "r²SCAN against HSE06": {"on_each_member's_sign": {"agree": 3, "disagree": 0}, "on_each_pair's_order": {"agree": 2, "disagree": 0, "too_close_to_tell": 1}, "mean_difference": -0.0933, "mean_absolute_difference_as_percent_of_the_mean_size": 5.8, "mean_absolute_difference_in_changes_between_members_as_percent_of_their_mean_size": 10.0}, "r²SCAN+rVV10 against HSE06": {"on_each_member's_sign": {"agree": 3, "disagree": 0}, "on_each_pair's_order": {"agree": 2, "disagree": 0, "too_close_to_tell": 1}, "mean_difference": -0.107, "mean_absolute_difference_as_percent_of_the_mean_size": 6.7, "mean_absolute_difference_in_changes_between_members_as_percent_of_their_mean_size": 10.0}, "RPBE against HSE06": {"on_each_member's_sign": {"agree": 3, "disagree": 0}, "on_each_pair's_order": {"agree": 2, "disagree": 0, "too_close_to_tell": 1}, "mean_difference": -0.193, "mean_absolute_difference_as_percent_of_the_mean_size": 12.1, "mean_absolute_difference_in_changes_between_members_as_percent_of_their_mean_size": 10.0}}}, {"quantity": "the reaction energy, in eV", "methods_and_checks": ["Plane-wave PAW DFT, with waves that fade out about a cutoff of 510 eV and end at 561, the one k-point (¼, ¼, ¼) and 0.01 eV of Gaussian smearing. A learned potential proposed each route, and r²SCAN and HSE06 each relaxed its ends and its elastic band, unless a member's note says otherwise. The other hybrids are single points on HSE06's path, and the other functionals on r²SCAN's. Each member has its own lowest route, so the partner atoms can differ, as well as what the series changes. A route has a start and an end. Each is this route's own local minimum, with the reactants or the products side by side, and their lowest form can lie well under it. A site alone was relaxed once from the clean stack's structure, with no search for lower forms. Against 10 measured activation energies of H₂'s reaction with dangling bonds and of the H's loss, with zero-point terms, HSE06 was 0.35 eV off on average (16% of their size). That missed our marks, but beat predicting no change between like cases. The others' mean misses were: HISS 0.36 eV (17%), r²SCAN 0.39 eV (18%). At the Si and Ge of a channel, its barriers counted from H₂ in the gas were on average 0.33 eV too low (21%), and its energies to free an H atom 0.48 eV too high (18%). Some of the measured barriers count from H₂ dissolved in the oxide, which could move that first error by 0.1 eV (6%) either way. Those are all in Si, SiGe, SiC or SiO₂, and no other material's, passivant's or step's energy was checked."], "members": [{"member": "0%: a vacancy of O, with Si", "HSE06": 0.83, "HISS": 0.78, "r²SCAN": 0.88, "r²SCAN+rVV10": 0.9, "RPBE": 1.03}, {"member": "25%: a vacancy of O, with Si₀.₇₅Ge₀.₂₅", "HSE06": 0.75, "HISS": 0.69, "r²SCAN": 0.81, "r²SCAN+rVV10": 0.83, "RPBE": 0.96}, {"member": "50%: a vacancy of O, with Si₀.₅Ge₀.₅", "HSE06": 0.83, "HISS": 0.77, "r²SCAN": 0.87, "r²SCAN+rVV10": 0.89, "RPBE": 1.04}], "agreement": {"margin": 0.05, "all methods": {"on_each_member's_sign": {"agree": 3, "disagree": 0}, "on_each_pair's_order": {"agree": 2, "disagree": 0, "too_close_to_tell": 1}}, "HISS against HSE06": {"on_each_member's_sign": {"agree": 3, "disagree": 0}, "on_each_pair's_order": {"agree": 2, "disagree": 0, "too_close_to_tell": 1}, "mean_difference": -0.0567, "mean_absolute_difference_as_percent_of_the_mean_size": 7.1, "mean_absolute_difference_in_changes_between_members_as_percent_of_their_mean_size": 12.5}, "r²SCAN against HSE06": {"on_each_member's_sign": {"agree": 3, "disagree": 0}, "on_each_pair's_order": {"agree": 2, "disagree": 0, "too_close_to_tell": 1}, "mean_difference": 0.05, "mean_absolute_difference_as_percent_of_the_mean_size": 6.2, "mean_absolute_difference_in_changes_between_members_as_percent_of_their_mean_size": 25.0}, "r²SCAN+rVV10 against HSE06": {"on_each_member's_sign": {"agree": 3, "disagree": 0}, "on_each_pair's_order": {"agree": 2, "disagree": 0, "too_close_to_tell": 1}, "mean_difference": 0.07, "mean_absolute_difference_as_percent_of_the_mean_size": 8.7, "mean_absolute_difference_in_changes_between_members_as_percent_of_their_mean_size": 25.0}, "RPBE against HSE06": {"on_each_member's_sign": {"agree": 3, "disagree": 0}, "on_each_pair's_order": {"agree": 2, "disagree": 0, "too_close_to_tell": 1}, "mean_difference": 0.207, "mean_absolute_difference_as_percent_of_the_mean_size": 25.7, "mean_absolute_difference_in_changes_between_members_as_percent_of_their_mean_size": 12.5}}}, {"quantity": "the top's height over the separated reactants, with the site neutral, any molecule in the gas and any carrier at the band edge of the material that each member names, in eV", "methods_and_checks": ["Plane-wave PAW DFT, with waves that fade out about a cutoff of 510 eV and end at 561, the one k-point (¼, ¼, ¼) and 0.01 eV of Gaussian smearing. A learned potential proposed each route, and r²SCAN and HSE06 each relaxed its ends and its elastic band, unless a member's note says otherwise. The other hybrids are single points on HSE06's path, and the other functionals on r²SCAN's. Each member has its own lowest route, so the partner atoms can differ, as well as what the series changes. A route has a start and an end. Each is this route's own local minimum, with the reactants or the products side by side, and their lowest form can lie well under it. A site alone was relaxed once from the clean stack's structure, with no search for lower forms. Against 10 measured activation energies of H₂'s reaction with dangling bonds and of the H's loss, with zero-point terms, HSE06 was 0.35 eV off on average (16% of their size). That missed our marks, but beat predicting no change between like cases. The others' mean misses were: HISS 0.36 eV (17%), r²SCAN 0.39 eV (18%). At the Si and Ge of a channel, its barriers counted from H₂ in the gas were on average 0.33 eV too low (21%), and its energies to free an H atom 0.48 eV too high (18%). Some of the measured barriers count from H₂ dissolved in the oxide, which could move that first error by 0.1 eV (6%) either way. Those are all in Si, SiGe, SiC or SiO₂, and no other material's, passivant's or step's energy was checked."], "members": [{"member": "0%: a vacancy of O, with Si", "HSE06": 2.19, "HISS": 2.3, "r²SCAN": 2.1, "r²SCAN+rVV10": 2.01, "RPBE": 2.41}, {"member": "25%: a vacancy of O, with Si₀.₇₅Ge₀.₂₅", "HSE06": 2.21, "HISS": 2.31, "r²SCAN": 2.11, "r²SCAN+rVV10": 2.02, "RPBE": 2.43}, {"member": "50%: a vacancy of O, with Si₀.₅Ge₀.₅", "HSE06": 2.22, "HISS": 2.32, "r²SCAN": 2.12, "r²SCAN+rVV10": 2.02, "RPBE": 2.44}], "agreement": {"margin": 0.05, "all methods": {"on_each_member's_sign": {"agree": 3, "disagree": 0}, "on_each_pair's_order": {"agree": 0, "disagree": 0, "too_close_to_tell": 3}}, "HISS against HSE06": {"on_each_member's_sign": {"agree": 3, "disagree": 0}, "on_each_pair's_order": {"agree": 0, "disagree": 0, "too_close_to_tell": 3}, "mean_difference": 0.103, "mean_absolute_difference_as_percent_of_the_mean_size": 4.7, "mean_absolute_difference_in_changes_between_members_as_percent_of_their_mean_size": null}, "r²SCAN against HSE06": {"on_each_member's_sign": {"agree": 3, "disagree": 0}, "on_each_pair's_order": {"agree": 0, "disagree": 0, "too_close_to_tell": 3}, "mean_difference": -0.0967, "mean_absolute_difference_as_percent_of_the_mean_size": 4.4, "mean_absolute_difference_in_changes_between_members_as_percent_of_their_mean_size": null}, "r²SCAN+rVV10 against HSE06": {"on_each_member's_sign": {"agree": 3, "disagree": 0}, "on_each_pair's_order": {"agree": 0, "disagree": 0, "too_close_to_tell": 3}, "mean_difference": -0.19, "mean_absolute_difference_as_percent_of_the_mean_size": 8.6, "mean_absolute_difference_in_changes_between_members_as_percent_of_their_mean_size": null}, "RPBE against HSE06": {"on_each_member's_sign": {"agree": 3, "disagree": 0}, "on_each_pair's_order": {"agree": 0, "disagree": 0, "too_close_to_tell": 3}, "mean_difference": 0.22, "mean_absolute_difference_as_percent_of_the_mean_size": 10.0, "mean_absolute_difference_in_changes_between_members_as_percent_of_their_mean_size": null}}}]}